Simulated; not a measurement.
{"formula": "Zr3Fe2Pd", "space_group": "P4/mmm", "property": "electric field gradients and quadrupole couplings", "method": {"name": "r²SCAN", "program": "our DFT code", "known_error": "In our tests on 74 crystals, none a known magnet or with a U, 83 quadrupole couplings lay typically 10% from the measured ones, but small ones can be far off, and in four salts with nearly degenerate d orbitals Fe's Mössbauer splittings were mostly 1.6 to 3 times too large."}, "notes": ["The gradients are for atoms at rest. Vzz is the tensor's principal value of largest size. A coupling is the size of eQVzz/h, for the isotope's tabulated quadrupole moment Q (Stone, IAEA, INDC(NDS)-0833, 2021). A site's number counts its element's sites in the structure's order.", "The gradient at Pd is what is left of large parts that cancel. In our repeats of gradients over 0.3 × 10²¹ V/m² that passed our other checks, our DFT code's and VASP's sizes differed by over a quarter at 3 of 36 sites of Pd and 12 of 55 of Pt.", "The gradients are those of the magnetic state, whose order, uneven filling of the orbitals or slight distortion can give a site a gradient or an asymmetry that the structure's symmetry forbids. Where it makes a site's atoms differ, the largest is given. An NQR line leaves out the hyperfine field of that order, which would split it.", "The remaining notes are on the crystal's structure and ground state.", "r²SCAN puts the magnetic metals Cr, Fe and Co too low in energy beside many of their compounds, so one that has been made can seem unstable, most of all where that element is among its competing phases.", "r²SCAN can give a metal moments that are too large, or that the real one lacks, and can choose the wrong order."], "caution": "Some of these results are doubtful; see the notes after them.", "structure": {"cell": {"a": 3.238, "c": 9.882}, "sites": [["Zr", "1a", 0, 0, 0], ["Zr", "2g", 0, 0, 0.3199], ["Fe", "2h", 0.5, 0.5, 0.1684], ["Pd", "1d", 0.5, 0.5, 0.5]], "relaxed_in": "r²SCAN", "starting_structure": "a calculated one from the Alexandria database"}, "values": {"sites": {"Zr1": {"Vzz_1e21_V_per_m2": -2.04, "asymmetry": 0.0, "isotope": "91Zr", "quadrupole_coupling_size_MHz": 8.68, "highest_NQR_line_MHz": 2.6}, "Zr2": {"Vzz_1e21_V_per_m2": 1.39, "asymmetry": 0.0, "isotope": "91Zr", "quadrupole_coupling_size_MHz": 5.92, "highest_NQR_line_MHz": 1.77}, "Fe": {"Vzz_1e21_V_per_m2": 1.13, "asymmetry": 0.0}, "Pd": {"Vzz_1e21_V_per_m2": -6.09, "asymmetry": 0.0, "Vzz_axis": "along c", "isotope": "105Pd", "quadrupole_coupling_size_MHz": 97.2, "highest_NQR_line_MHz": 29.2}}}, "ground_state": {"method": "r²SCAN", "program": "our DFT code", "energy_above_hull_meV_per_atom": 86, "magnetic_order": "antiferromagnetic"}, "notes_on_the_results": {"notes": ["By Löwdin's projections, Pd's d orbitals hold 9.25 electrons, and dxy + dx²−y² − (dxz + dyz)/2 − dz² is +0.03, with z along the axis of Vzz. These counts move charge from anions to cations, so they compare only between sites with like neighbours, and to about 0.03 electron. A positive imbalance makes Vzz more positive, but uneven p orbitals, which aren't counted, often outweigh it.", "At Zr1, Zr2 and Fe, a coarser mesh of k-points may change the gradient by up to a quarter, or by 0.04 × 10²¹ V/m² where it is small."]}, "run_times": {"this_property": ["Our DFT code, r²SCAN single point with electric field gradients, 2 runs (12 atoms, spin-polarised): 21 s (484 k-points) and 37 s (900 k-points) on 16 vCPUs (AMD EPYC).", "Our DFT code, r²SCAN single point (12 atoms, 484 k-points, spin-polarised): 33 s on 16 vCPUs (AMD EPYC).", "Together these used 24 vCPU-minutes."]}}